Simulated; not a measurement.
{"material": "Ir(111) on InTaO₄(010) (wolframite structure)", "family": "metal films on oxides and halides", "design": {"metal": "Ir(111)", "substrate": "InTaO4(010)"}, "interface": "Ir(111) on InTaO₄(010) (wolframite structure)", "metal_structure": "fcc", "model": "A clean film on a clean face, at 0 K. It is strained to a common cell with at least six of its atoms to a layer, and never to a smaller one or a multiple of that, even where the two lattices match, so it usually meets the face at many different sites. The work of adhesion is the work to part them, or twice the metal's surface energy if that is less. The contact angle follows from it by the Young–Dupré equation.", "method": "r²SCAN+rVV10 with PAW at 450 eV, in the DFT code. The learned potential PET-MAD searched for the face's reconstruction and the film's placing, and DFT relaxed the lowest that it found, with the ceramic's lower half held and the film's outer layers rigid. There is no dipole correction. Each material's crystal and surface energy, and an insulator's band edges, were calculated once beforehand, and aren't among this design's timed runs.", "check_against_measurements": {"summary": "The work of adhesion was compared with published wetting, mostly read at second hand (Harding 1970, Ogino 1973, Li 1992, Gladkikh 2015, and others). Nearly all is of liquid drops, whose works were divided by 0.78, the median ratio of the liquids' measured tensions to the calculated surface energies. On 46 pairs, changes were 0.73 J/m² off, against 0.84 for predicting none, but changes of substrate alone were no better than predicting none, and Fe, Co and Ni on silica came out about 1 J/m² too low. So the least change is supported only for a change of metal. A single contact angle, fitted to all pairs, does better, at 0.60. Pairs that reacted in the laboratory were left out, though some are allowed here, such as Ti on MgO. The angle was not scored, and the height and the barrier are unchecked. Three pairs that were found later, on Y₂O₃ and BaTiO₃, were missed by 0.4 to 0.6 J/m², and leave those figures nearly as they are. Only 16 of the listed crystals were compared, so the rest are unchecked, as are films of Sb, Bi and compounds.", "properties": {"work of adhesion": {"bar": "missed, with an error in a change of 0.73 J/m² where at most 0.45 was allowed, and 73% of signs right where 80% were needed", "least_change_taken_as_resolved": "0.8 J/m²"}}, "failed": {"a work of adhesion's change between two substrates": "an error in a change of 0.68 J/m², against a bar of 0.45 and 0.60 for predicting no change"}}, "warnings": ["There is no Hubbard U, and no spin unless the metal is a magnet, so electrons that pass to the oxide's cations are poorly described."], "work_of_adhesion_J_per_m2": 1.5, "work_to_part_J_per_m2": 1.5, "work_to_part_before_sides_relax_J_per_m2": 2.39, "work_to_part_by_PET_MAD_J_per_m2": 1.07, "given_back_as_sides_relax_J_per_m2": {"film": 0.09, "ceramic": 0.8}, "contact_angle_degrees": 119, "metal_surface_energy_J_per_m2": 2.91, "ceramic_surface_energy_mean_of_both_faces_J_per_m2": 1.17, "first_layer_above_highest_ceramic_atom_angstrom": 2.01, "first_layer_to_nearest_ceramic_atom": {"Ir–O": {"least_angstrom": 2.08, "mean_angstrom": 2.59, "film_atoms": 15, "film_atoms_near_the_least": 8, "near_means_within_angstrom": 0.35}, "Ir–In": {"least_angstrom": 2.56, "mean_angstrom": 3.2, "film_atoms": 15, "film_atoms_near_the_least": 4, "near_means_within_angstrom": 0.35}, "Ir–Ta": {"least_angstrom": 3.49, "mean_angstrom": 3.94, "film_atoms": 15, "film_atoms_near_the_least": 8, "near_means_within_angstrom": 0.35}}, "in_the_top_angstrom_of_a_cell_of_the_bare_face": "2 O and 1 In", "area_angstrom2": 99.6, "film_principal_strains": [0.0559, -0.0123], "angle_as_laid_between_film_shortest_in_plane_bond_and_face_shortest_repeat_degrees": 14.8, "k_mesh": [3, 3, 1], "electron_barrier_with_HSE06_edges_eV": 1.99, "ceramic_HSE06_gap_on_its_mesh_eV": 5.46, "barrier_range_over_the_middle_atoms_eV": 0.27, "barrier_definition": "The bulk's HSE06 conduction edge, lined up on the electrostatic potential at the slab's middle atoms, less the slab's r²SCAN+rVV10 Fermi level. The range is the span of those atoms' line-ups. That span is between single sites of a thin, relaxed slab, and isn't the mean's error. In 173 test designs the innermost atoms alone moved the mean by at most about 0.25 eV.", "bulk_HSE06_and_r2SCAN_edges_seconds_on_16_CPUs": 35, "crystals": ["InTaO₄ is indexed in P2/c, with a = 4.831 Å, b = 5.777 Å, c = 5.155 Å, β = 91.3°, as DFT relaxed it. It started from the Crystallography Open Database's entry 4329321, which PET-MAD relaxed first."], "structure_relaxed_by_PET_MAD": {"cell_angstrom": [[-0.219, 9.66, 0.0], [-10.31, 0.0, 0.0], [0.0, 0.0, 29.931]], "elements": ["O", "O", "O", "O", "O", "O", "O", "O", "In", "In", "In", "In", "Ta", "Ta", "Ta", "Ta", "O", "O", "O", "O", "O", "O", "O", "O", "O", "O", "O", "O", "O", "O", "O", "O", "Ta", "Ta", "Ta", "Ta", "In", "In", "In", "In", "O", "O", "O", "O", "O", "O", "O", "O", "O", "O", "O", "O", "O", "O", "O", "O", "In", "In", "In", "In", "Ta", "Ta", "Ta", "Ta", "O", "O", "O", "O", "O", "O", "O", "O", "O", "O", "O", "O", "O", "O", "O", "O", "Ta", "Ta", "Ta", "Ta", "In", "In", "In", "In", "O", "O", "O", "O", "O", "O", "O", "O", "Ir", "Ir", "Ir", "Ir", "Ir", "Ir", "Ir", "Ir", "Ir", "Ir", "Ir", "Ir", "Ir", "Ir", "Ir", "Ir", "Ir", "Ir", "Ir", "Ir", "Ir", "Ir", "Ir", "Ir", "Ir", "Ir", "Ir", "Ir", "Ir", "Ir", "Ir", "Ir", "Ir", "Ir", "Ir", "Ir", "Ir", "Ir", "Ir", "Ir", "Ir", "Ir", "Ir", "Ir", "Ir", "Ir", "Ir", "Ir", "Ir", "Ir", "Ir", "Ir", "Ir", "Ir", "Ir", "Ir", "Ir", "Ir", "Ir", "Ir"], "positions_angstrom": [[-2.293, 1.256, 5.5], [-7.448, 1.256, 5.5], [-2.403, 6.086, 5.5], [-7.558, 6.086, 5.5], [-0.39, 3.577, 5.501], [-5.544, 3.577, 5.501], [-0.499, 8.406, 5.501], [-5.654, 8.406, 5.501], [-3.864, 0.001, 6.025], [-9.018, 0.001, 6.025], [-3.973, 4.831, 6.025], [-9.128, 4.831, 6.025], [-1.342, 2.416, 6.626], [-6.496, 2.416, 6.626], [-1.451, 7.246, 6.626], [-6.606, 7.246, 6.626], [-4.913, 1.354, 7.151], [-10.067, 1.354, 7.151], [-5.022, 6.184, 7.151], [-10.177, 6.184, 7.151], [-2.926, 3.478, 7.151], [-8.081, 3.478, 7.151], [-3.035, 8.308, 7.151], [-8.19, 8.308, 7.151], [-0.385, 3.458, 8.292], [-5.54, 3.458, 8.292], [-0.495, 8.288, 8.292], [-5.65, 8.288, 8.292], [-2.3, 1.372, 8.292], [-7.455, 1.372, 8.292], [-2.409, 6.202, 8.292], [-7.564, 6.202, 8.292], [-3.92, 2.414, 8.741], [-9.075, 2.414, 8.741], [-4.03, 7.244, 8.741], [-9.184, 7.244, 8.741], [-1.508, 9.659, 9.555], [-6.662, 9.659, 9.555], [-1.398, 4.83, 9.555], [-6.553, 4.83, 9.555], [-3.17, 3.668, 9.925], [-8.324, 3.668, 9.925], [-3.279, 8.497, 9.925], [-8.434, 8.497, 9.925], [-4.672, 1.162, 9.925], [-9.827, 1.162, 9.925], [-4.782, 5.992, 9.925], [-9.936, 5.992, 9.925], [-2.067, 1.173, 11.28], [-7.257, 1.177, 11.312], [-2.215, 5.96, 11.319], [-7.384, 6.022, 11.276], [-0.574, 3.668, 11.283], [-5.742, 3.646, 11.326], [-0.732, 8.485, 11.351], [-5.843, 8.521, 11.279], [-4.055, 9.654, 11.607], [-9.261, 9.677, 11.591], [-3.977, 4.793, 11.618], [-9.133, 4.852, 11.632], [-1.333, 2.431, 12.486], [-6.47, 2.374, 12.515], [-1.492, 7.216, 12.519], [-6.622, 7.277, 12.458], [-4.845, 1.317, 12.912], [-9.977, 1.385, 12.946], [-5.056, 6.126, 12.889], [-10.139, 6.226, 12.976], [-2.97, 3.422, 12.938], [-8.048, 3.558, 12.953], [-3.158, 8.23, 12.94], [-8.247, 8.374, 12.909], [-0.373, 3.567, 14.02], [-5.478, 3.381, 14.171], [-0.676, 8.235, 14.16], [-5.7, 8.301, 14.08], [-2.24, 1.246, 13.994], [-7.424, 1.392, 14.125], [-2.445, 6.089, 14.121], [-7.55, 6.323, 14.054], [-3.86, 2.291, 14.5], [-9.071, 2.485, 14.44], [-4.112, 7.159, 14.446], [-9.204, 7.394, 14.458], [-1.318, 0.001, 15.414], [-6.496, -0.025, 15.454], [-1.354, 4.849, 15.466], [-6.631, 4.825, 15.142], [-2.88, 3.217, 15.823], [-8.213, 3.636, 15.729], [-3.432, 8.15, 15.857], [-8.825, 8.805, 15.679], [-4.53, 1.037, 15.742], [-9.944, 1.608, 15.84], [-5.016, 6.001, 15.698], [-9.432, 6.234, 15.894], [-3.052, 5.258, 17.964], [-2.406, 2.678, 17.867], [-1.783, 9.73, 17.965], [-1.076, 7.141, 17.961], [-5.662, 5.895, 17.766], [-5.161, 3.288, 17.959], [-4.354, 0.763, 17.856], [-3.74, 7.861, 17.872], [-8.739, 6.437, 17.855], [-7.842, 3.877, 17.818], [-7.068, 1.328, 17.919], [-6.593, 8.403, 17.912], [-0.41, 4.543, 17.951], [-9.876, 1.948, 17.874], [-9.25, 9.034, 17.811], [-2.658, 6.765, 20.091], [-1.907, 4.153, 20.096], [-1.172, 1.611, 20.038], [-0.565, 8.677, 20.058], [-5.376, 7.376, 20.031], [-4.685, 4.806, 20.076], [-3.911, 2.218, 20.074], [-3.423, 9.333, 20.055], [-8.173, 7.972, 20.039], [-7.378, 5.452, 19.936], [-6.725, 2.884, 20.068], [-6.138, 9.946, 20.071], [-10.182, 6.063, 20.1], [-9.435, 3.483, 20.033], [-8.706, 0.91, 20.044], [-2.188, 8.246, 22.218], [-1.443, 5.67, 22.218], [-0.697, 3.094, 22.218], [0.048, 0.518, 22.218], [-4.952, 8.89, 22.218], [-4.207, 6.314, 22.218], [-3.461, 3.738, 22.218], [-2.715, 1.162, 22.218], [-7.716, 9.534, 22.218], [-6.97, 6.958, 22.218], [-6.225, 4.382, 22.218], [-5.479, 1.806, 22.218], [-9.734, 7.602, 22.218], [-8.989, 5.026, 22.218], [-8.243, 2.45, 22.218], [-3.037, 5.241, 24.431], [-2.291, 2.665, 24.431], [-1.764, 9.748, 24.431], [-1.019, 7.173, 24.431], [-5.801, 5.885, 24.431], [-5.055, 3.309, 24.431], [-4.309, 0.733, 24.431], [-3.782, 7.817, 24.431], [-8.564, 6.529, 24.431], [-7.819, 3.953, 24.431], [-7.073, 1.377, 24.431], [-6.546, 8.461, 24.431], [-0.273, 4.597, 24.431], [-9.837, 2.021, 24.431], [-9.31, 9.105, 24.431]]}, "structure_relaxed_by_DFT": {"cell_angstrom": [[-0.219, 9.66, 0.0], [-10.31, 0.0, 0.0], [0.0, 0.0, 29.931]], "elements": ["O", "O", "O", "O", "O", "O", "O", "O", "In", "In", "In", "In", "Ta", "Ta", "Ta", "Ta", "O", "O", "O", "O", "O", "O", "O", "O", "O", "O", "O", "O", "O", "O", "O", "O", "Ta", "Ta", "Ta", "Ta", "In", "In", "In", "In", "O", "O", "O", "O", "O", "O", "O", "O", "O", "O", "O", "O", "O", "O", "O", "O", "In", "In", "In", "In", "Ta", "Ta", "Ta", "Ta", "O", "O", "O", "O", "O", "O", "O", "O", "O", "O", "O", "O", "O", "O", "O", "O", "Ta", "Ta", "Ta", "Ta", "In", "In", "In", "In", "O", "O", "O", "O", "O", "O", "O", "O", "Ir", "Ir", "Ir", "Ir", "Ir", "Ir", "Ir", "Ir", "Ir", "Ir", "Ir", "Ir", "Ir", "Ir", "Ir", "Ir", "Ir", "Ir", "Ir", "Ir", "Ir", "Ir", "Ir", "Ir", "Ir", "Ir", "Ir", "Ir", "Ir", "Ir", "Ir", "Ir", "Ir", "Ir", "Ir", "Ir", "Ir", "Ir", "Ir", "Ir", "Ir", "Ir", "Ir", "Ir", "Ir", "Ir", "Ir", "Ir", "Ir", "Ir", "Ir", "Ir", "Ir", "Ir", "Ir", "Ir", "Ir", "Ir", "Ir", "Ir"], "positions_angstrom": [[-2.293, 1.256, 5.5], [-7.448, 1.256, 5.5], [-2.403, 6.086, 5.5], [-7.558, 6.086, 5.5], [-0.39, 3.577, 5.501], [-5.544, 3.577, 5.501], [-0.499, 8.406, 5.501], [-5.654, 8.406, 5.501], [-3.864, 0.001, 6.025], [-9.018, 0.001, 6.025], [-3.973, 4.831, 6.025], [-9.128, 4.831, 6.025], [-1.342, 2.416, 6.626], [-6.496, 2.416, 6.626], [-1.451, 7.246, 6.626], [-6.606, 7.246, 6.626], [-4.913, 1.354, 7.151], [-10.067, 1.354, 7.151], [-5.022, 6.184, 7.151], [-10.177, 6.184, 7.151], [-2.926, 3.478, 7.151], [-8.081, 3.478, 7.151], [-3.035, 8.308, 7.151], [-8.19, 8.308, 7.151], [-0.385, 3.458, 8.292], [-5.54, 3.458, 8.292], [-0.495, 8.288, 8.292], [-5.65, 8.288, 8.292], [-2.3, 1.372, 8.292], [-7.455, 1.372, 8.292], [-2.409, 6.202, 8.292], [-7.564, 6.202, 8.292], [-3.92, 2.414, 8.741], [-9.075, 2.414, 8.741], [-4.03, 7.244, 8.741], [-9.184, 7.244, 8.741], [-1.508, 9.659, 9.555], [-6.662, 9.659, 9.555], [-1.398, 4.83, 9.555], [-6.553, 4.83, 9.555], [-3.17, 3.668, 9.925], [-8.324, 3.668, 9.925], [-3.279, 8.497, 9.925], [-8.434, 8.497, 9.925], [-4.672, 1.162, 9.925], [-9.827, 1.162, 9.925], [-4.782, 5.992, 9.925], [-9.936, 5.992, 9.925], [-2.073, 1.172, 11.256], [-7.255, 1.182, 11.292], [-2.213, 5.964, 11.295], [-7.39, 6.019, 11.26], [-0.572, 3.659, 11.258], [-5.742, 3.649, 11.301], [-0.722, 8.483, 11.319], [-5.843, 8.509, 11.259], [-4.06, 9.65, 11.626], [-9.255, 9.679, 11.606], [-3.972, 4.795, 11.633], [-9.137, 4.847, 11.654], [-1.334, 2.425, 12.476], [-6.469, 2.384, 12.508], [-1.487, 7.224, 12.506], [-6.618, 7.266, 12.457], [-4.849, 1.33, 12.893], [-9.989, 1.38, 12.932], [-5.051, 6.132, 12.869], [-10.143, 6.226, 12.963], [-2.963, 3.422, 12.92], [-8.049, 3.546, 12.939], [-3.144, 8.228, 12.919], [-8.232, 8.365, 12.892], [-0.368, 3.565, 13.992], [-5.482, 3.394, 14.143], [-0.663, 8.251, 14.123], [-5.69, 8.308, 14.054], [-2.248, 1.245, 13.976], [-7.432, 1.383, 14.101], [-2.44, 6.095, 14.096], [-7.539, 6.303, 14.047], [-3.863, 2.299, 14.495], [-9.075, 2.466, 14.444], [-4.106, 7.16, 14.445], [-9.195, 7.395, 14.449], [-1.331, -0.01, 15.415], [-6.496, -0.026, 15.445], [-1.336, 4.849, 15.444], [-6.629, 4.815, 15.194], [-2.852, 3.236, 15.776], [-8.248, 3.647, 15.706], [-3.443, 8.186, 15.821], [-8.832, 8.823, 15.635], [-4.531, 1.031, 15.702], [-9.982, 1.599, 15.81], [-4.998, 5.995, 15.668], [-9.426, 6.223, 15.86], [-3.089, 5.252, 17.921], [-2.396, 2.674, 17.846], [-1.811, 9.718, 17.963], [-1.09, 7.145, 17.915], [-5.707, 5.905, 17.77], [-5.183, 3.292, 17.908], [-4.371, 0.756, 17.833], [-3.762, 7.846, 17.854], [-8.738, 6.44, 17.833], [-7.901, 3.86, 17.807], [-7.092, 1.332, 17.885], [-6.595, 8.419, 17.885], [-0.41, 4.546, 17.919], [-9.91, 1.953, 17.854], [-9.274, 9.036, 17.791], [-2.662, 6.755, 20.042], [-1.919, 4.156, 20.049], [-1.174, 1.612, 20.002], [-0.55, 8.663, 20.003], [-5.379, 7.384, 19.992], [-4.682, 4.797, 20.027], [-3.918, 2.233, 20.025], [-3.445, 9.335, 20.017], [-8.188, 7.983, 19.991], [-7.392, 5.452, 19.924], [-6.724, 2.879, 20.011], [-6.137, 9.954, 20.026], [-10.183, 6.083, 20.048], [-9.457, 3.49, 19.992], [-8.716, 0.923, 20.005], [-2.187, 8.253, 22.171], [-1.442, 5.678, 22.171], [-0.696, 3.102, 22.171], [0.05, 0.526, 22.171], [-4.951, 8.897, 22.171], [-4.205, 6.322, 22.171], [-3.46, 3.746, 22.171], [-2.714, 1.17, 22.171], [-7.715, 9.541, 22.171], [-6.969, 6.965, 22.171], [-6.224, 4.39, 22.171], [-5.478, 1.814, 22.171], [-9.733, 7.609, 22.171], [-8.987, 5.034, 22.171], [-8.242, 2.458, 22.171], [-3.036, 5.248, 24.384], [-2.29, 2.672, 24.384], [-1.763, 9.756, 24.384], [-1.017, 7.18, 24.384], [-5.799, 5.892, 24.384], [-5.054, 3.316, 24.384], [-4.308, 0.74, 24.384], [-3.781, 7.824, 24.384], [-8.563, 6.536, 24.384], [-7.818, 3.96, 24.384], [-7.072, 1.384, 24.384], [-6.545, 8.468, 24.384], [-0.272, 4.604, 24.384], [-9.836, 2.028, 24.384], [-9.309, 9.112, 24.384]]}, "run_times": ["search of a film's placings with PET-MAD (156 atoms): 199 s on 16 vCPUs (AMD EPYC).", "r²SCAN+rVV10 relaxation of a slab, 5 runs (60 to 156 atoms): 34 to 580 s each on 16 vCPUs (AMD EPYC).", "r²SCAN+rVV10 levels of a slab (156 atoms): 171 s on 16 vCPUs (AMD EPYC)."]}